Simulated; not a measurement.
{"formula": "Pd2PtTe4", "space_group": "C2/m", "property": "relaxed structure and formation energy", "method": {"name": "r²SCAN", "program": "our DFT code", "known_error": "On compounds other than oxides and halides in our tests, it missed measured formation enthalpies by 0.06 eV per atom and volumes by 1.6% on average. Its competing phases and elements may have used any of our builds. Put on one zero, their energies agreed within 0.13 meV per atom in nine of ten, but about one magnetic run in fifty ended in another state."}, "notes": ["A learned potential took the relaxation's first steps, and DFT finished it. No distortion of lower symmetry was looked for, except any that an order of spins or orbitals brings, so the crystal may be unstable against one.", "The values with spin–orbit coupling rest on a further run, with no atom moved. All the others leave it out. In our tests on six compounds, our DFT code and VASP differed by 0.01 eV per atom on average in the coupling's effect on the formation energy.", "The hull is built from a list of measured and predicted phases of these elements, in the same method. Most of those were relaxed by a learned potential and then loosely by DFT, which in a few left the potential's cell as it was.", "In our tests the cohesive energies of 22 transition metals missed by 0.4 eV per atom on average, and a compound carries its elements' errors in proportion.", "The states at the Fermi level are averaged over about 0.1 eV.", "A label such as Te1 counts that element's sites, in the structure's order.", "The formation energy is relative to fcc Pd (ferromagnetic in r²SCAN, unlike the real metal; the moments lower that metal by about 10 meV per Pd atom), fcc Pt and trigonal Te.", "Our list of phases has no other structure of this formula, so none was compared."], "structure": {"cell": {"a": 13.118, "b": 4.201, "c": 6.971, "beta": 120.73}, "sites": [["Pd", "4i", 0.2644, 0, 0.2842], ["Pt", "2a", 0, 0, 0], ["Te", "4i", 0.113, 0, 0.4553], ["Te", "4i", 0.3643, 0, 0.0163]], "relaxed_in": "r²SCAN", "before_relaxation": {"source": "a calculated one from the Alexandria database", "space_group": "C2/m", "cell": {"a": 13.123, "b": 4.236, "c": 7.023, "beta": 121.16}, "sites": [["Pd", "4i", 0.2646, 0, 0.2836], ["Pt", "2a", 0, 0, 0], ["Te", "4i", 0.1122, 0, 0.458], ["Te", "4i", 0.3639, 0, 0.0159]]}}, "values": {"formation_energy_eV_per_atom": -0.31, "energy_above_hull_meV_per_atom": 88, "cohesive_energy_eV_per_atom": 3.59, "band_gap_eV": 0.0, "states_at_fermi_level_per_eV_per_atom": 0.47, "unenhanced_sommerfeld_coefficient_mJ_per_K2_per_mol_of_atoms": 1.1, "density_g_per_cm3": 9.24, "volume_Å3_per_atom": 23.59, "magnetic_order": "none", "formation_energy_with_spin_orbit_eV_per_atom": -0.292, "band_gap_with_spin_orbit_eV": 0.0, "states_at_fermi_level_with_spin_orbit_per_eV_per_atom": 0.47, "dimensions_of_bonding": 3, "is_polar": false, "nearest_neighbours_Å": {"Pd–Te": 2.7, "Pt–Te": 2.73}, "neighbours": {"Pd": "6 Te at 2.70 to 2.83 Å and 1 Pt at 2.99 Å [PdTe₆ octahedron, angles 79 to 102°]", "Pt": "6 Te (2 at 2.73 and 4 at 2.79 Å) and 2 Pd at 2.99 Å [PtTe₆ octahedron, angles 82 to 98°]", "Te1": "3 Pd (2 at 2.70 and 1 at 2.79 Å) and 1 Pt at 2.73 Å", "Te2": "3 Pd (1 at 2.78 and 2 at 2.83 Å) and 2 Pt at 2.79 Å"}, "shortest_distances_of_other_pairs_Å": {"Pd–Pd": 3.84}, "lowest_mixture_of_other_formulas": [{"formula": "PdPt2Te6", "space_group": "P-31m", "share_of_atoms": 0.643, "formation_energy_eV_per_atom": -0.398, "structure_is_from": "Alexandria"}, {"formula": "Pd3Te2", "space_group": "R32", "share_of_atoms": 0.357, "formation_energy_eV_per_atom": -0.398, "structure_is_from": "OQMD"}], "energy_above_that_mixture_meV_per_atom": 88}, "notes_on_the_results": {"notes": ["Through its 6 Te, Pd shares a face with 1 Pt, edges with 6 Pd, and corners with 6 Pt. Through its 6 Te, Pt shares faces with 2 Pd, edges with 2 Pt, and corners with 12 Pd.", "No lower state came from starting with parallel or opposed spins."]}, "run_times": {"relaxation_and_ground_state": ["The learned potential PET-MAD, first guess at the structure, which DFT may not use (7 atoms): 15 s on 4 vCPUs (AMD EPYC).", "Our DFT code, r²SCAN single point, 8 runs (7 atoms): from 12 s (54 k-points, spin-polarised) to 32 s (200 k-points, spin-polarised, light settings) on 4 vCPUs (AMD EPYC), summing to 2.5 min.", "Our DFT code, r²SCAN single point, 5 runs: from 12 s (7 atoms, 560 k-points) to 27 s (14 atoms, 144 k-points, spin-polarised, light settings) on 16 vCPUs (AMD EPYC), summing to 82 s.", "Our DFT code, r²SCAN relaxation (7 atoms, 240 k-points, 6 steps): 15 s on 16 vCPUs (AMD EPYC).", "Our DFT code, r²SCAN single point with band energies (7 atoms, 288 k-points, bands at 372 k-points): 16 s on 16 vCPUs (AMD EPYC).", "Our DFT code, r²SCAN single point with density of states (7 atoms, 135 k-points, 1,080-point k-mesh for the density of states): 13 s on 16 vCPUs (AMD EPYC).", "Our DFT code, r²SCAN+SOC single point with density of states (7 atoms, 135 k-points, 1,080-point k-mesh for the density of states): 42 s on 16 vCPUs (AMD EPYC).", "Together these used 56 vCPU-minutes."]}}